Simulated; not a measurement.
{"formula": "Zr8C3Sb2N3", "space_group": "P-3m1", "property": "optical response and colour of a metal", "method": {"name": "r²SCAN", "program": "dft", "known_error": "In our tests on 21 metals, its reflectance near 633 nm missed the measured one by 4 percentage points in the median, but by 19 to 28 in copper, TiN and AuAl₂, and in an earlier test by 38 in VN."}, "notes": ["The spectrum is that of independent particles, without local fields or spin–orbit coupling. The free electrons' damping isn't calculated, but taken as 0.1 eV. The transitions between bands are smeared by 0.1 eV, and their lifetimes, which would smooth peaks and dips, are left out.", "A reflectance is a flat surface's at normal incidence, and the colour is that of its mirror reflection in daylight. They and ε are means over polarisations. The film is free-standing and has that mean ε, and the sunlight is AM1.5G. The sphere is far smaller than the wavelength, and a value for a range is a mean over photon energy.", "The lowest plasmon is taken as the first energy at which ε₁ rises through zero with an ε₂ under 2, or under 5 if that zero is sharp. The strongest peak of energy loss can lie far higher. Over 8 eV ε₁ often grazes zero, so the plasmon can be many eV wide, and another zero could have counted. Its energy hasn't been tested against measurement."], "structure": {"cell": {"a": 3.359, "c": 24.614}, "sites": [["Zr", "2c", 0, 0, 0.1599], ["Zr", "2c", 0, 0, 0.3461], ["Zr", "2d", "1/3", "2/3", 0.0534], ["Zr", "2d", "1/3", "2/3", 0.4459], ["C", "1a", 0, 0, 0], ["C", "2d", "1/3", "2/3", 0.8879], ["Sb", "2d", "1/3", "2/3", 0.2535], ["N", "1b", 0, 0, 0.5], ["N", "2d", "1/3", "2/3", 0.6039]], "relaxed_in": "r²SCAN", "starting_structure": "a calculated one from the Open Quantum Materials Database"}, "values": {"unscreened_plasma_energy_of_free_electrons_eV": 3.79, "least_unscreened_plasma_energy_over_polarisations_eV": 2.44, "polarisation_of_plasmon_and_onset": "across c", "lowest_plasmon_eV": 16.22, "interband_onset_eV": null, "reflectance_percent": {"450 nm": 44, "550 nm": 57, "633 nm": 62, "650 nm": 62}, "permittivity_at_633_nm": {"ε1": -7.1, "ε2": 18}, "interband_ε2": {"0.5 eV": 65, "0.75 eV": 53, "1 eV": 38, "1.25 eV": 37, "1.5 eV": 27, "2 eV": 17, "3 eV": 9.7, "5 eV": 8.6}, "plasmonic_quality_−ε1/ε2_at_633_nm": 0.4, "colour_CIELAB": {"L*": 80, "a*": -2, "b*": 12, "C*": 13}, "sunlight_absorbed_by_an_opaque_piece_percent": 39, "daylight_through_a_10_nm_film_percent": 29, "width_of_hyperbolic_range_eV": 0.0, "absorption_of_a_small_sphere_in_water_um2_per_um3": {"400 to 700 nm": 21, "700 to 1350 nm": 4.5}, "mean_interband_ε2_from_800_to_2500_nm": 43}, "ground_state": {"method": "r²SCAN", "program": "dft", "energy_above_hull_meV_per_atom": 101, "magnetic_order": "none"}, "notes_on_the_results": {"notes": ["The free electrons' plasma energy is 3.79 eV (4.3 across c and 2.4 along c). The plasmon is given for light polarised across c, where the crystal conducts best. That polarisation's ε₁ first rises through zero at 2.85 eV, but with an ε₂ of 8.8 that is too damped to count as a plasmon. The lowest zero that is sharp, or has little loss, is the plasmon at 16.22 eV.", "For light polarised across c, the ε₂ of the transitions between bands is already over 1 at 0.3 eV, the lowest energy that is looked at, so no onset is given. A clear window, in which it stays under 1 just above the plasmon, is looked for only where the plasmon lies under 5 eV.", "At 633 nm, depending on the polarisation, it reflects 64% across c and 58% along c, a contrast of 6 points.", "The absorption of a small sphere of it in water has no strong, clear peak between 0.5 and 5 eV, but rises to 49 μm² per μm³ by 5 eV. The sphere's plasmon needs ε₁ near −3.5 and a small ε₂.", "From 6.48 eV to 7.89 eV, ε₁ is negative for one polarisation and positive for another, and that is the widest of several such stretches. But to count as hyperbolic it has to be larger in size than ε₂ in both, and no such range is 0.05 eV wide. Within that stretch it comes nearest at 6.88 eV, where ε is 1.1 + 7.4i across c and −0.46 + 8.2i along c."]}, "run_times": {"this_property": ["r²SCAN single point with independent-particle optics (16 atoms, 338 k-points, 192 bands, k·p interpolation between the k-points): 4.3 min on 4 vCPUs (Intel Xeon)."]}}